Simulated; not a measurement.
{"formula": "Sr2Al6O11", "space_group": "Pnnm", "property": "point defect", "of": {"defect": "interstitial H"}, "method": {"name": "DD-RSH-CAM supercell at one k-point, with the atoms relaxed from where r²SCAN left them after a search in PBEsol, and corrected for its size, with r²SCAN's changes of energy in a larger supercell of 304 atoms", "program": "VASP 6.6.1, with our DFT code for the band gap and the permittivities, and pydefect 0.10.1 for the correction", "known_error": "Hydrogen's levels were 0.13 eV from measured ones on average in eight semiconductors, though in wide gaps it came out deep where a shallow state is also seen; those tests had no larger supercell and no relaxation in the hybrid."}, "notes": ["Charges from +1 to −1 were calculated, in a supercell of 152 atoms whose images lie 9.7 Å apart. There, at one mean-value k-point, away from Γ, VASP relaxed 28 defect structures with PBEsol, and then, with r²SCAN, the best at each charge that the defect held. A relaxation stops, often at its first step in the second functional, once it is predicted to gain under 4 meV more in the first or 8 meV in the second, and that gain is counted. One that runs out of steps may have up to 50 meV left. The size correction (after Kumagai and Oba) uses a static permittivity of 9.9 to 11.2 by axis.", "Only its likeliest places were calculated, so a lower one may have been missed. Only the nearest neighbours are listed, so longer bonds may be left out.", "In our tests on nine oxides of Zn, Cd or main-group metals, DD-RSH-CAM's gap was always wider than the measured one, by 0.7 eV on average. So this gap may be too wide, and levels may lie nearer one edge or both than is given.", "The remaining notes are on the crystal's structure and ground state.", "The gap in r²SCAN is typically 20 to 30% too narrow, by our tests."], "structure": {"cell": {"a": 4.883, "b": 21.936, "c": 8.404}, "sites": [["Sr", "4g", 0.0392, 0.1545, 0], ["Sr", "4g", 0.3818, 0.6386, 0], ["Al", "2a", 0, 0, 0], ["Al", "2c", 0, 0.5, 0], ["Al", "4e", 0, 0, 0.3331], ["Al", "8h", 0.0085, 0.4256, 0.321], ["Al", "8h", 0.1191, 0.286, 0.2054], ["O", "4g", 0.062, 0.2966, 0], ["O", "4g", 0.3294, 0.4551, 0], ["O", "4g", 0.3267, 0.0558, 0], ["O", "8h", 0.0033, 0.6537, 0.3187], ["O", "8h", 0.0246, 0.7843, 0.2629], ["O", "8h", 0.1504, 0.9513, 0.163], ["O", "8h", 0.1773, 0.5482, 0.1583]], "relaxed_in": "r²SCAN", "starting_structure": "a measured one from the Crystallography Open Database"}, "values": {"host_band_gap_eV": 8.14, "stable_charges": [1, -1], "transition_levels": [{"charges": "+1/-1", "above_valence_band_eV": 5.53, "below_conduction_band_eV": 2.61}]}, "ground_state": {"method": "r²SCAN", "program": "our DFT code", "energy_above_hull_meV_per_atom": 0, "magnetic_order": "none"}, "notes_on_the_results": {"notes": ["VASP then relaxed the perfect cell and three of the defect's structures in DD-RSH-CAM, on the same lattice. The perfect cell's atoms moved by up to 0.06 Å, which gained 0.30 eV, and the defect's structures were given the same moves beforehand. The valence-band top is the perfect cell's highest level, moved by r²SCAN's step from its k-point to the true top. The gap of 8.14 eV is DD-RSH-CAM's by our DFT code on r²SCAN's structure, plus the 0.04 eV by which relaxing widened it at the cell's k-point. DD-RSH-CAM's share of exact exchange falls from 100% at short range to 35% at long range, which is the inverse of the crystal's electronic permittivity, and is half way between at 0.3 Å.", "With r²SCAN, VASP also relaxed the states that are stable or nearly so in a larger supercell, of 304 atoms whose images lie 12.9 Å apart, and corrected them likewise. That changed their energies by −0.05 eV at +1, 0.00 eV at 0 and +0.03 eV at −1. DD-RSH-CAM wasn't run in that cell, and its energies at those charges are given the same changes.", "As the Fermi level rises through the gap, the defect's charge goes from +1 to −1. (+1/−1) lies 5.53 eV above the valence-band top and 2.61 eV below the conduction-band bottom. It takes more than one electron at once (negative U), and there the charge 0 lies 1.08 eV higher.", "Counting from the valence-band top, the study from r²SCAN's energies, in HSE06's gap of 5.9 eV, has (+1/−1) at 3.77 eV. That puts (+1/−1) 2.17 eV below HSE06's conduction-band bottom.", "At a charge of +1, it has 1 O at 0.98 Å. At a charge of −1, it has 2 Al at 1.80 to 2.13 Å and 1 Sr at 2.39 Å.", "The defect's own relaxation in DD-RSH-CAM gained 0.08 eV at +1, 0.02 eV at 0 and 0.06 eV at −1.", "From H₂ gas at 1000 K and 1 bar, whatever else that would form, H⁺ costs −3.31 eV with the Fermi level at the valence-band top."]}, "run_times": {"this_property": ["Our DFT code, r²SCAN DFPT permittivity and Born charges with their ground state (76 atoms, 12 k-points, further k-points of its own for the field's response): 82 s on 16 vCPUs (AMD EPYC).", "Our DFT code, RPA@r²SCAN dielectric matrix at one q-point with its ground state (76 atoms, 2 k-points, 3,755 empty bands, 100 eV screening cutoff): 14 min on 16 vCPUs (Intel Xeon).", "Our DFT code, DD-RSH-CAM single point (76 atoms, 8 k-points): 4.0 min on 32 vCPUs (AMD EPYC).", "Our DFT code, DD-RSH-CAM's screened stand-in single point with band energies (76 atoms, 8 k-points, bands at 4 k-points): 5.6 min on 32 vCPUs (AMD EPYC).", "Our DFT code, r²SCAN single point (76 atoms, 12 k-points): 35 s on 4 vCPUs (Intel Xeon 6975P-C).", "Our DFT code, HSE06 single point with band energies (76 atoms, 8 k-points, bands at 4 k-points): 5.3 min on 32 vCPUs (AMD EPYC).", "Our DFT code, r²SCAN single point with band energies (76 atoms, 24 k-points, bands at 4 k-points): 20 s on 16 vCPUs (AMD EPYC).", "Our DFT code, r²SCAN DFPT Γ-point phonons, permittivity and Born charges with their ground state (76 atoms, 12 k-points, further k-points of its own for the field's response): 8.7 min on 16 vCPUs (AMD EPYC).", "pydefect, finite-size charge corrections, 32 runs: 2 to 5 s each on 4 vCPUs (Intel Xeon), summing to 73 s.", "Its runs, timed or not, include those on the perfect crystal, and the semilocal search for the defect's structures."]}}